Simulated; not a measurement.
{"formula": "C12H10Cl2N2S2", "space_group": "Cc", "property": "relaxed structure and formation energy", "method": {"name": "r²SCAN+rVV10", "program": "dft", "known_error": "On molecular and organic crystals with hydrogen in our tests, none with a Hubbard U, it put 14 formation energies 0.1 eV per atom below their measured enthalpies, and made volumes 5% too small, on average. Its competing phases and elements may have used any of our builds. Put on one zero, their energies agreed within 0.13 meV per atom in nine of ten, but about one magnetic run in fifty ended in another state."}, "notes": ["The hull is built from a list of measured and predicted phases of these elements, in the same method. Most of those were relaxed by a learned potential and then loosely by DFT, which in a few left the potential's cell as it was.", "The formation energy leaves out zero-point energy, which matters with so much hydrogen, and in our tests those of compounds rich in N–H bonds lay 0.06 to 0.19 eV per atom below their measured enthalpies.", "The cohesive energy is relative to free atoms, and not to free molecules.", "An organic compound can lie far above the hull and still keep, since its bonds change only over high barriers.", "The groups are judged by their atoms' distances, and leave out bonds to metals.", "A label such as C1 counts that element's sites, in the structure's order.", "The formation energy is relative to graphite, H₂ molecules, N₂ molecules, orthorhombic S₈ and Cl₂ molecules.", "Our list of phases has no other structure of this formula, so none was compared.", "In a crystal of molecules, the gap in r²SCAN+rVV10 was typically 35 to 45% narrower than by G₀W₀ in our tests."], "values": {"formation_energy_eV_per_atom": -0.057, "energy_above_hull_meV_per_atom": 269, "cohesive_energy_eV_per_atom": 4.85, "band_gap_eV": 2.67, "gap_is_direct": false, "least_direct_gap_eV": 2.69, "density_g_per_cm3": 1.66, "volume_Å3_per_atom": 11.32, "magnetic_order": "none", "covalent_groups_of_non_metals_per_formula_unit": {"C12H10Cl2N2S2": 1}, "dimensions_of_bonding": 0, "is_polar": true, "nearest_neighbours_Å": {"H–N": 1.01, "C–H": 1.08, "C–N": 1.35, "C–C": 1.38, "C–Cl": 1.73, "C–S": 1.75}, "neighbours": {"C1 and C3": "1 N at 1.35 to 1.37 Å and 2 C at 1.40 to 1.41 Å", "C2, C6, C7, C10, C11 and C12": "1 H at 1.08 to 1.09 Å and 2 C at 1.38 to 1.41 Å (C–C–C 120 to 122°)", "C4 and C5": "2 C at 1.38 to 1.41 Å (122° apart) and 1 Cl at 1.73 to 1.74 Å", "C8 and C9": "2 C at 1.40 to 1.41 Å (117° apart) and 1 S at 1.75 to 1.76 Å", "H1, H3, H5, H7, H9 and H10": "1 C at 1.08 to 1.09 Å", "H2": "1 N at 1.01 Å, facing 1 N at 2.34 Å (N–H···N 154°)", "H4": "1 N at 1.01 Å", "H6": "1 N at 1.01 Å, facing 1 S at 2.57 Å (N–H···S 166°)", "H8": "1 N at 1.01 Å, facing 1 S at 2.48 Å (N–H···S 170°)", "N1 and N2": "2 H at 1.01 Å (115 to 118° apart) and 1 C at 1.35 to 1.37 Å", "S1 and S2": "1 C at 1.75 to 1.76 Å and 1 S at 2.10 Å (C–S–S 106 to 107°)", "Cl1 and Cl2": "1 C at 1.73 to 1.74 Å"}, "lowest_mixture_of_other_formulas": [{"formula": "NH4Cl", "space_group": "P-43m", "share_of_atoms": 0.429, "formation_energy_eV_per_atom": -0.706, "structure_is_from": "the Materials Project"}, {"formula": "C", "share_of_atoms": 0.411}, {"formula": "CH4", "space_group": "I-43m", "share_of_atoms": 0.089, "formation_energy_eV_per_atom": -0.258, "structure_is_from": "the Materials Project"}, {"formula": "S", "share_of_atoms": 0.071}], "energy_above_that_mixture_meV_per_atom": 269}, "structure": {"cell": {"a": 6.635, "b": 14.698, "c": 13.085, "beta": 96.59}, "sites": [["C", "4a", 0, -0.0073, 0], ["C", "4a", 0.028, 0.3615, 0.299], ["C", "4a", 0.0746, 0.4538, 0.2871], ["C", "4a", 0.1029, 0.1503, 0.0112], ["C", "4a", 0.1636, 0.2951, 0.276], ["C", "4a", 0.2018, 0.0325, 0.534], ["C", "4a", 0.2569, 0.4768, 0.2483], ["C", "4a", 0.306, 0.1267, 0.0424], ["C", "4a", 0.3504, 0.317, 0.242], ["C", "4a", 0.3492, 0.0335, 0.0537], ["C", "4a", 0.3914, 0.4095, 0.2282], ["C", "4a", 0.4534, 0.4141, 0.49], ["H", "4a", 0.2408, 0.1039, 0.543], ["H", "4a", 0.2115, 0.4473, 0.9499], ["H", "4a", 0.2934, 0.4521, 0.737], ["H", "4a", 0.3139, -0.0017, 0.8374], ["H", "4a", 0.2992, 0.3927, 0.4661], ["H", "4a", 0.3834, 0.3627, 0.9903], ["H", "4a", 0.3856, 0.158, 0.8257], ["H", "4a", 0.4573, 0.0834, 0.2879], ["H", "4a", 0.5043, 0.0132, 0.0786], ["H", "4a", 0.5339, 0.4278, 0.2005], ["N", "4a", 0.3539, 0.4295, 0.9779], ["N", "4a", 0.4513, 0.0202, 0.3187], ["S", "4a", 0.0352, 0.2644, 0.7215], ["S", "4a", 0.5015, 0.207, 0.0635], ["Cl", "4a", 0.0307, 0.2637, 0.998], ["Cl", "4a", 0.0937, 0.1828, 0.2921]], "relaxed_in": "r²SCAN+rVV10", "before_relaxation": {"source": "a measured one from the Crystallography Open Database", "space_group": "Cc", "cell": {"a": 6.636, "b": 14.907, "c": 13.588, "beta": 95.09}, "sites": [["C", "4a", 0, 0.0029, 0], ["C", "4a", 0.0155, 0.3561, 0.2978], ["C", "4a", 0.0633, 0.4459, 0.2851], ["C", "4a", 0.1054, 0.1569, 0.01], ["C", "4a", 0.1538, 0.2917, 0.2746], ["C", "4a", 0.197, 0.0212, 0.5336], ["C", "4a", 0.2447, 0.4693, 0.2475], ["C", "4a", 0.3024, 0.1343, 0.043], ["C", "4a", 0.3361, 0.3126, 0.2395], ["C", "4a", 0.3424, 0.043, 0.0545], ["C", "4a", 0.3766, 0.4043, 0.2264], ["C", "4a", 0.4573, 0.406, 0.4873], ["H", "4a", 0.2302, 0.0815, 0.542], ["H", "4a", 0.2337, 0.4569, 0.9569], ["H", "4a", 0.275, 0.4708, 0.7369], ["H", "4a", 0.3214, 0.0035, 0.8372], ["H", "4a", 0.3281, 0.3878, 0.4633], ["H", "4a", 0.3835, 0.3843, 0.9827], ["H", "4a", 0.3934, 0.1603, 0.8213], ["H", "4a", 0.4639, 0.0674, 0.3093], ["H", "4a", 0.4725, 0.025, 0.077], ["H", "4a", 0.4983, 0.4208, 0.2024], ["N", "4a", 0.3545, 0.4404, 0.9772], ["N", "4a", 0.4332, 0.0116, 0.3143], ["S", "4a", 0.0215, 0.2677, 0.7173], ["S", "4a", 0.4965, 0.2136, 0.066], ["Cl", "4a", 0.0349, 0.2689, 0.9929], ["Cl", "4a", 0.0846, 0.1808, 0.2925]]}}, "measured": ["Measured at an unlisted temperature: a = 6.636 Å, b = 14.907 Å, c = 13.588 Å and β = 95.09° (Tang et al., Acta Crystallographica E, 2011; COD 2230177). The relaxed volume is 5.3% smaller. In the measured cell, the relaxed fractional coordinates put every atom but H within 0.17 Å of its measured place, and every H within 0.40 Å. A measured place of H is often rough, above all where it was found with X-rays, which hardly see H and put it too near the atom that it is bonded to."], "notes_on_the_results": {"notes": ["DFT reaches this structure both by itself and after a learned potential has taken the relaxation's first steps. No distortion of lower symmetry was looked for, except any that an order of spins or orbitals brings, so the crystal may be unstable against one.", "Its volume ends 5% smaller than in the measured structure from which it began. The calculation leaves out thermal and zero-point expansion.", "The strongest bonds, judged by their lengths, form separate C₁₂H₁₀N₂S₂Cl₂ groups, and the shortest contact between those is H–N at 2.34 Å. Between atoms other than H it is C–N at 3.27 Å.", "No moments survive from a start with parallel spins.", "The band gap is indirect, from the zone-boundary point k = (0, 1, 0) to a point near k = (0.33, 1, −0.46). The least direct gap lies at the zone-boundary point k = (0, 1, 0). Here k is in the reciprocal axes of the conventional cell."]}, "run_times": {"relaxation_and_ground_state": ["The learned potential PET-MAD, first guess at the structure, which DFT may not use (56 atoms): 22 s on 4 vCPUs (Intel Xeon).", "r²SCAN+rVV10 single point, 2 runs (56 atoms, 16 k-points, spin-polarised): 18 to 21 s each on 16 vCPUs.", "r²SCAN+rVV10 relaxation, 5 runs (56 atoms): from 8 s (12 k-points, 3 steps) to 62 s (16 k-points, 11 steps) on 16 vCPUs, summing to 2.3 min.", "r²SCAN+rVV10 single point with band energies, 2 runs (56 atoms, 16 k-points): 25 s (bands at 40 k-points) and 30 s (bands at 61 k-points) on 16 vCPUs.", "Together these used 63 vCPU-minutes."]}}